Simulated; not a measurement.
{"formula": "C18H12Br2F4N2", "space_group": "P-1", "property": "spin–orbit splittings at the band edges", "method": {"name": "r²SCAN with spin–orbit coupling", "program": "dft", "known_error": "In our tests on 11 semiconductors with no atom heavier than tellurium, r²SCAN's split-off energies were typically 5% under the measured ones (in Carrier and Wei, arXiv:cond-mat/0403409), while its gaps are usually too narrow, and its spin splittings have had only one test against measurement (Sakano et al., arXiv:1205.3005)."}, "notes": ["The bands, and so the gap, were made self-consistent with spin–orbit coupling, with no atom moved.", "The crystal has an inversion, which with time reversal keeps every level twofold, so no band's spins are split.", "Coordinates of k are in the reciprocal axes of the conventional cell.", "The remaining notes are on the crystal's structure and ground state.", "In a crystal of molecules, the gap in r²SCAN+rVV10 was typically 35 to 45% narrower than by G₀W₀ in our tests."], "structure": {"cell": {"a": 6.756, "b": 7.284, "c": 9.07, "alpha": 82.94, "beta": 84.81, "gamma": 76.29}, "sites": [["C", "2i", 0.0206, 0.3434, 0.105], ["C", "2i", 0.0814, 0.4787, 0.8571], ["C", "2i", 0.1036, 0.3198, 0.9609], ["C", "2i", 0.1939, 0.7609, 0.3948], ["C", "2i", 0.3102, 0.6005, 0.3105], ["C", "2i", 0.3655, 0.4144, 0.3768], ["C", "2i", 0.366, 0.6332, 0.1596], ["C", "2i", 0.474, 0.2739, 0.2907], ["C", "2i", 0.4718, 0.4836, 0.0807], ["H", "2i", 0.0414, 0.8154, 0.3539], ["H", "2i", 0.1781, 0.7173, 0.5137], ["H", "2i", 0.2693, 0.8798, 0.3771], ["H", "2i", 0.3272, 0.3787, 0.4937], ["H", "2i", 0.3268, 0.775, 0.1025], ["H", "2i", 0.5211, 0.1281, 0.3409], ["N", "2i", 0.4728, 0.6954, 0.8534], ["Br", "2i", 0.2456, 0.0799, 0.9106], ["F", "2i", 0.0392, 0.1961, 0.2097], ["F", "2i", 0.1582, 0.4623, 0.7172]], "relaxed_in": "r²SCAN+rVV10", "starting_structure": "a measured one from the Crystallography Open Database"}, "values": {"r²SCAN_gap_without_the_coupling_eV": 3.45, "r²SCAN_gap_with_the_coupling_eV": 3.44, "valence_top_at": "zone-boundary point k = (0, 0.5, 0.5)", "conduction_bottom_at": "zone-boundary point k = (0, 0.5, 0.5)", "valence_spin_splitting_meV": 0, "valence_spin_splitting_coefficient_α_eV_Å": 0, "conduction_spin_splitting_meV": 0, "conduction_spin_splitting_coefficient_α_eV_Å": 0}, "ground_state": {"method": "r²SCAN+rVV10", "program": "dft", "energy_above_hull_meV_per_atom": 342, "magnetic_order": "none"}, "notes_on_the_results": {"notes": ["Without the coupling, neither edge is a threefold level that lies clear of the other bands, so no split-off energy is given."]}, "run_times": {"this_property": ["r²SCAN single point, 2 runs (38 atoms): 7 s (24 k-points) and 22 s (90 k-points) on 16 vCPUs.", "r²SCAN single point with band energies, 2 runs (38 atoms, 24 k-points): 12 s (bands at 53 k-points) and 17 s (bands at 114 k-points) on 16 vCPUs (AMD EPYC).", "r²SCAN+SOC single point with band energies (38 atoms, 24 k-points, with a search for the band edges over many further k-points): 25 s on 16 vCPUs (AMD EPYC).", "Together these used 22 vCPU-minutes."]}}